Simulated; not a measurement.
{"formula": "BaMg3In9", "space_group": "C2/m", "property": "relaxed structure and formation energy", "method": {"name": "r²SCAN", "program": "dft", "known_error": "On alloys and other crystals with few anions or none in our tests, it missed measured formation enthalpies by 0.05 eV per atom and volumes by 1.5% on average. Its competing phases and elements may have used any of our builds. Put on one zero, their energies agreed within 0.13 meV per atom in nine of ten, but about one magnetic run in fifty ended in another state."}, "notes": ["A learned potential took the relaxation's first steps, and DFT finished it. No distortion of lower symmetry was looked for, except any that an order of spins or orbitals brings, so the crystal may be unstable against one.", "The hull is built from a list of measured and predicted phases of these elements, in the same method. Most of those were relaxed by a learned potential and then loosely by DFT, which in a few left the potential's cell as it was.", "The states at the Fermi level are averaged over about 0.1 eV.", "A label such as Mg1 counts that element's sites, in the structure's order.", "The formation energy is relative to bcc Ba, hcp Mg and tetragonal In.", "Our list of phases has no other structure of this formula, so none was compared."], "values": {"formation_energy_eV_per_atom": -0.217, "energy_above_hull_meV_per_atom": 50, "cohesive_energy_eV_per_atom": 2.43, "band_gap_eV": 0.0, "states_at_fermi_level_per_eV_per_atom": 0.4, "unenhanced_sommerfeld_coefficient_mJ_per_K2_per_mol_of_atoms": 0.94, "density_g_per_cm3": 6.06, "volume_Å3_per_atom": 26.22, "magnetic_order": "none", "dimensions_of_bonding": 3, "is_polar": false, "nearest_neighbours_Å": {"Mg–In": 3.01, "In–In": 3.1, "Ba–In": 3.68}, "neighbours": {"Ba": "14 In at 3.68 to 3.91 Å and 6 Mg (2 at 3.98 and 4 at 4.08 Å)", "Mg1": "10 In (4 at 3.01, 2 at 3.12 and 4 at 3.29 Å) and 2 Ba at 3.98 Å [icosahedron]", "Mg2": "8 In at 3.05 to 3.20 Å, 2 Mg at 3.12 Å and 2 Ba at 4.08 Å [icosahedron]", "In1": "8 In (4 at 3.11 and 4 at 3.28 Å), 2 Mg at 3.12 Å and 2 Ba at 3.91 Å [icosahedron]", "In2": "3 Mg (1 at 3.01, 1 at 3.05 and 1 at 3.06 Å), 7 In at 3.11 to 3.49 Å and 2 Ba at 3.87 and 3.89 Å [distorted icosahedron]", "In3": "6 In at 3.10 to 3.49 Å, 3 Mg (1 at 3.13, 1 at 3.20 and 1 at 3.29 Å) and 1 Ba at 3.68 Å"}, "lowest_mixture_of_other_formulas": [{"formula": "BaIn4", "space_group": "I4/mmm", "share_of_atoms": 0.385, "formation_energy_eV_per_atom": -0.513, "structure_is_from": "the Materials Project"}, {"formula": "Mg3In4", "space_group": "Cmmm", "share_of_atoms": 0.385, "formation_energy_eV_per_atom": -0.123, "structure_is_by_analogy": true}, {"formula": "Mg2In5", "space_group": "P4/mbm", "share_of_atoms": 0.231, "formation_energy_eV_per_atom": -0.096, "structure_is_by_analogy": true}], "energy_above_that_mixture_meV_per_atom": 50}, "structure": {"cell": {"a": 6.233, "b": 15.09, "c": 7.825, "beta": 112.13}, "sites": [["Ba", "2a", 0, 0, 0], ["Mg", "2d", 0, 0.5, 0.5], ["Mg", "4e", 0.25, 0.25, 0], ["In", "2c", 0, 0, 0.5], ["In", "8j", 0.1021, 0.3888, 0.2198], ["In", "8j", 0.1775, 0.1773, 0.3487]], "relaxed_in": "r²SCAN", "before_relaxation": {"source": "a calculated one from the Alexandria database", "space_group": "C2/m", "cell": {"a": 6.27, "b": 15.09, "c": 7.977, "beta": 111.65}, "sites": [["Ba", "2a", 0, 0, 0], ["Mg", "2d", 0, 0.5, 0.5], ["Mg", "4e", 0.25, 0.25, 0], ["In", "2c", 0, 0, 0.5], ["In", "8j", 0.1002, 0.3902, 0.2169], ["In", "8j", 0.1782, 0.178, 0.3505]]}}, "notes_on_the_results": {"notes": ["The relaxed crystal is itself among the listed phases, one from Alexandria.", "No moments survive from a start with parallel spins."]}, "run_times": {"relaxation_and_ground_state": ["The learned potential PET-MAD, first guess at the structure, which DFT may not use (13 atoms): 16 s on 4 vCPUs (AMD EPYC).", "r²SCAN single point, 2 runs (13 atoms): 17 s (108 k-points, light settings) and 23 s (40 k-points, spin-polarised) on 4 vCPUs (AMD EPYC).", "r²SCAN single point, 2 runs (13 atoms): 14 s (108 k-points, spin-polarised, light settings) and 15 s (324 k-points) on 16 vCPUs (AMD EPYC).", "r²SCAN relaxation, 2 runs (13 atoms, 7 steps): 29 s (144 k-points) and 36 s (324 k-points) on 16 vCPUs (AMD EPYC).", "r²SCAN single point with band energies (13 atoms, 160 k-points, bands at 243 k-points): 22 s on 16 vCPUs (AMD EPYC).", "Together these used 35 vCPU-minutes."]}}